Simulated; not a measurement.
{"formula": "Ba3Rh2MoO9", "space_group": "P6_3/mmc", "property": "electric field gradients and quadrupole couplings", "method": {"name": "r²SCAN", "program": "dft", "known_error": "In our tests on 74 crystals, 83 quadrupole couplings of various elements lay typically 10% from the measured ones, and within 25% four times in five, though small ones can be far off."}, "notes": ["The gradients are for atoms at rest. Vzz is the tensor's principal value of largest size. A coupling is the size of eQVzz/h, for the isotope's tabulated quadrupole moment Q (Stone, IAEA, INDC(NDS)-0833, 2021). A site's number counts its element's sites in the structure's order.", "The remaining notes are on the crystal's structure and ground state.", "In our tests on compounds of Rh, Ir, Pd, Pt or Au with oxygen or a halogen, the gap in r²SCAN was typically 30 to 50% narrower than HSE06's, which may itself be too wide."], "values": {"sites": {"Ba1": {"Vzz_1e21_V_per_m2": 6.39, "asymmetry": 0.0, "isotope": "137Ba", "quadrupole_coupling_size_MHz": 36.5, "highest_NQR_line_MHz": 18.2}, "Ba2": {"Vzz_1e21_V_per_m2": 3.16, "asymmetry": 0.0, "isotope": "137Ba", "quadrupole_coupling_size_MHz": 18.0, "highest_NQR_line_MHz": 9.0}, "Rh": {"Vzz_1e21_V_per_m2": 1.2, "asymmetry": 0.0}, "Mo": {"Vzz_1e21_V_per_m2": 1.8, "asymmetry": 0.0, "isotope": "95Mo", "quadrupole_coupling_size_MHz": 0.957, "highest_NQR_line_MHz": 0.287}, "O1": {"Vzz_1e21_V_per_m2": -11.7, "asymmetry": 0.19, "Vzz_axis": "at right angles to c", "isotope": "17O", "quadrupole_coupling_size_MHz": 7.25, "highest_NQR_line_MHz": 2.16}, "O2": {"Vzz_1e21_V_per_m2": 6.65, "asymmetry": 0.03, "Vzz_axis": "along its bonds to Mo and Rh", "isotope": "17O", "quadrupole_coupling_size_MHz": 4.12, "highest_NQR_line_MHz": 1.24}}}, "structure": {"cell": {"a": 5.721, "c": 14.302}, "sites": [["Ba", "2b", 0, 0, 0.25], ["Ba", "4f", "1/3", "2/3", 0.0971], ["Rh", "4f", "1/3", "2/3", 0.6561], ["Mo", "2a", 0, 0, 0], ["O", "6h", 0.515, 0.03, 0.25], ["O", "12k", 0.1592, 0.3184, 0.5768]], "relaxed_in": "r²SCAN", "starting_structure": "a guess, made by putting other elements into another crystal's structure, and relaxing or resizing it with learned potentials"}, "ground_state": {"method": "r²SCAN", "program": "dft", "energy_above_hull_meV_per_atom": 0, "magnetic_order": "none"}, "notes_on_the_results": {"notes": ["By Löwdin's projections, O1's p orbital along the axis of Vzz holds 1.81 electrons, and the two across it 1.53 each on average; O2's p orbital along the axis of Vzz holds 1.54 electrons, and the two across it 1.69 each on average. These counts move charge from anions to cations, so they compare only between sites with like neighbours, and to about 0.03 electron. In our tests such counts followed large changes of a gradient, but not always those of about 10%."]}, "run_times": {"this_property": ["r²SCAN single point with electric field gradients (30 atoms, 147 k-points): 39 s on 4 vCPUs (AMD EPYC).", "r²SCAN single point (30 atoms, 147 k-points): 38 s on 4 vCPUs (AMD EPYC).", "Together these used 5.1 vCPU-minutes."]}}